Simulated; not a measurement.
{"formula": "KLaGeSe4", "space_group": "P2_1", "property": "electric field gradients and quadrupole couplings", "method": {"name": "r²SCAN+rVV10", "program": "dft", "known_error": "In our tests on 74 crystals, 83 quadrupole couplings of various elements lay typically 10% from the measured ones, and within 25% four times in five, though small ones can be far off."}, "notes": ["The gradients are for atoms at rest. Vzz is the tensor's principal value of largest size. A coupling is the size of eQVzz/h, for the isotope's tabulated quadrupole moment Q (Stone, IAEA, INDC(NDS)-0833, 2021). A site's number counts its element's sites in the structure's order.", "The remaining notes are on the crystal's structure and ground state.", "The gap in r²SCAN+rVV10 is typically 20 to 30% too narrow, by our tests."], "values": {"sites": {"K": {"Vzz_1e21_V_per_m2": 0.86, "asymmetry": 0.3, "isotope": "39K", "quadrupole_coupling_size_MHz": 1.25, "highest_NQR_line_MHz": 0.635}, "La": {"Vzz_1e21_V_per_m2": -6.79, "asymmetry": 0.46, "Vzz_axis": "at 34° to its shortest bond (to Se)", "isotope": "139La", "quadrupole_coupling_size_MHz": 33.8, "highest_NQR_line_MHz": 7.09}, "Ge": {"Vzz_1e21_V_per_m2": -2.27, "asymmetry": 0.61, "isotope": "73Ge", "quadrupole_coupling_size_MHz": 10.8, "highest_NQR_line_MHz": 1.74}, "Se1": {"Vzz_1e21_V_per_m2": 29.7, "asymmetry": 0.15}, "Se2": {"Vzz_1e21_V_per_m2": 35.4, "asymmetry": 0.1}, "Se3": {"Vzz_1e21_V_per_m2": 29.9, "asymmetry": 0.06}, "Se4": {"Vzz_1e21_V_per_m2": 30.8, "asymmetry": 0.05}}}, "structure": {"cell": {"a": 6.903, "b": 7.039, "c": 8.914, "beta": 107.88}, "sites": [["K", "2a", 0.2432, 0, 0.4375], ["La", "2a", 0.2673, 0.0075, 0.9447], ["Ge", "2a", 0.2837, 0.4773, 0.1867], ["Se", "2a", 0.0844, 0.4312, 0.9218], ["Se", "2a", 0.0863, 0.4733, 0.3558], ["Se", "2a", 0.4707, 0.7332, 0.7632], ["Se", "2a", 0.4889, 0.7506, 0.2236]], "relaxed_in": "r²SCAN+rVV10", "starting_structure": "a calculated one from the Materials Project"}, "ground_state": {"method": "r²SCAN+rVV10", "program": "dft", "energy_above_hull_meV_per_atom": 0, "magnetic_order": "none"}, "run_times": {"this_property": ["r²SCAN+rVV10 single point with electric field gradients (14 atoms, 96 k-points): 21 s on 16 vCPUs (AMD EPYC)."]}}